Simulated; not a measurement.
{"formula": "CrMoO3", "space_group": "R-3", "property": "orbital make-up of the electronic states", "method": {"name": "r²SCAN+U (U = 1 eV on Cr and 2.7 eV on Mo), with Löwdin's projections of the states", "program": "our DFT code", "known_error": "In our tests on eleven compounds of Cr to Ni, VASP's U, which acts on other orbitals than our DFT code's, gave the d states 1 to 9 points more of the valence edge, in one made the lowest empty state another band's, and moved the d states' centre up by up to 0.4 eV and the anion's p down by up to 0.6 in the five where those were compared, while another choice of orbitals often changes a share by 10 to 60% of itself."}, "notes": ["Our DFT code projects the states on free atoms' orbitals, made orthogonal by Löwdin's method, and our own script averages over energy, so counts and shares are approximate.", "A shell's centre is the mean energy of the middle 80% of its filled states, over all its element's atoms, and its marks are the means around their 10% and 90% points. Its count includes its share of the bonds, so a formally empty shell has one too.", "What a shell has below the lowest energy that is counted, as in the 2s bands of N, O and F, is left out, so its count can be short.", "Energies are from the valence-band top, and states are counted down to −12 eV. A shell may have gaps between its marks, so its centre is a mean and needn't be a level. Weight in a distant band can pull a mark far out, and the centre too.", "The U lowers the filled states of the shell that it acts on and raises the empty ones, so these figures depend on its size.", "The shares of the highest filled and the lowest empty state are means over any states that are degenerate with them. Those within 0.3 eV can differ, since a flatter band nearby can outweigh that state.", "The rest of the states lies in shells that aren't named, such as most elements' outer s, or in no orbital, as between the atoms. Most metals' empty p shells aren't projected on, so their neighbours' counts and shares take in part of that weight.", "The remaining notes are on the crystal's structure and ground state.", "In r²SCAN+U, our DFT code puts Mo₂O₃, of which our lists have no measured sample, 0.2 eV per Mo below a mixture of Mo and MoO₂, with the metal at its fitted energy. VASP, whose U acts on other orbitals, puts it 0.1 eV above. So the energy of a reaction in which trivalent Mo changes its valence is unsure by a few tenths of an eV per Mo, which can bear on the energy above the hull.", "The gap in r²SCAN+U may be too narrow, but a U on Mo or W can also open a gap in a crystal that is really a metal.", "r²SCAN+U can choose the wrong magnetic order, or give one to a crystal that really has none."], "caution": "The crystal's structure or ground state is in some doubt; see the notes after the results.", "structure": {"cell": {"a": 5.094, "c": 14.424}, "sites": [["Cr", "6c", 0, 0, 0.1552], ["Mo", "6c", 0, 0, 0.3468], ["O", "18f", 0.0118, 0.3138, 0.7553]], "relaxed_in": "r²SCAN+U (U = 1 eV on Cr and 2.7 eV on Mo)", "starting_structure": "a calculated one from the Open Quantum Materials Database"}, "values": {"filled_shells": {"Cr 3d": {"electrons_per_atom": 4.1, "centre_eV": -2.51, "lower_mark_eV": -5.7, "upper_mark_eV": -0.5}, "Mo 4d": {"electrons_per_atom": 4.1, "centre_eV": -2.8, "lower_mark_eV": -6.1, "upper_mark_eV": -0.2}, "O 2p": {"electrons_per_atom": 5.0, "centre_eV": -4.06, "lower_mark_eV": -6.1, "upper_mark_eV": -1.5}}, "shares_within_0.3_eV_of_the_valence_band_top_percent": {"Mo 4d": 46, "O 2p": 33, "Cr 3d": 18, "the rest": 4}, "shares_within_0.3_eV_of_the_conduction_band_bottom_percent": {"Cr 3d": 59, "Mo 4d": 18, "O 2p": 14, "the rest": 9}, "shares_of_the_highest_filled_state_percent": {"Mo 4d": 51, "O 2p": 34, "Cr 3d": 11, "the rest": 4}, "shares_of_the_lowest_empty_state_percent": {"Cr 3d": 55, "Mo 4d": 28, "O 2p": 10, "the rest": 7}}, "ground_state": {"method": "r²SCAN+U", "program": "our DFT code", "energy_above_hull_meV_per_atom": 2, "magnetic_order": "antiferromagnetic"}, "notes_on_the_results": {"notes": ["The remaining notes are on the crystal's structure and ground state.", "A U works against bonds between atoms of Mo or W, and favours moments in their place: in our tests with r²SCAN, it removed the pairs of MoO₂'s measured structure, and took the real La₂Mo₂O₇ from 9 to 67 meV per atom above the hull. Here such atoms have moments and lie near enough to bond, so those moments, the structure and any gap may be false, and the crystal may seem more stable than it is."]}, "run_times": {"this_property": ["Our DFT code, r²SCAN+U single point with density of states (10 atoms, 6×6×6 k-mesh, 13×13×13 k-mesh for the density of states, spin-polarised): 52 s on 16 vCPUs (AMD EPYC)."]}}